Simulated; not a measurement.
{"formula": "ZrPd7", "space_group": "Fm-3m", "property": "relaxed structure and formation energy", "method": {"name": "r²SCAN", "program": "dft", "known_error": "On alloys and other crystals with few anions or none in our tests, it missed measured formation enthalpies by 0.05 eV per atom and volumes by 1.5% on average. Its competing phases and elements may have used any of our builds. Put on one zero, their energies agreed within 0.13 meV per atom in nine of ten, but about one magnetic run in fifty ended in another state."}, "notes": ["A learned potential took the relaxation's first steps, and DFT finished it. No distortion of lower symmetry was looked for, except any that an order of spins or orbitals brings, so the crystal may be unstable against one.", "The hull is built from a list of measured and predicted phases of these elements, in the same method. Most of those were relaxed by a learned potential and then loosely by DFT, which in a few left the potential's cell as it was.", "In our tests the cohesive energies of 22 transition metals missed by 0.4 eV per atom on average, and a compound carries its elements' errors in proportion.", "The states at the Fermi level are averaged over about 0.1 eV.", "A label such as Pd1 counts that element's sites, in the structure's order.", "The formation energy is relative to ω-Zr (lower in r²SCAN than its usual form) and fcc Pd (ferromagnetic in r²SCAN, unlike the real metal; the moments lower that metal by about 10 meV per Pd atom)."], "values": {"formation_energy_eV_per_atom": -0.428, "energy_above_hull_meV_per_atom": 56, "cohesive_energy_eV_per_atom": 4.73, "band_gap_eV": 0.0, "states_at_fermi_level_per_eV_per_atom": 0.62, "unenhanced_sommerfeld_coefficient_mJ_per_K2_per_mol_of_atoms": 1.47, "density_g_per_cm3": 11.22, "volume_Å3_per_atom": 15.47, "magnetic_order": "none", "dimensions_of_bonding": 3, "is_polar": false, "nearest_neighbours_Å": {"Pd–Pd": 2.8, "Zr–Pd": 2.8}, "neighbours": {"Zr": "12 Pd at 2.80 Å [cuboctahedron]", "Pd1": "12 Pd at 2.80 Å [cuboctahedron]", "Pd2": "2 Zr at 2.80 Å and 10 Pd at 2.80 Å [cuboctahedron]"}, "lowest_mixture_of_other_formulas": [{"formula": "ZrPd8", "space_group": "I4/mmm", "share_of_atoms": 0.75, "formation_energy_eV_per_atom": -0.439, "structure_is_by_analogy": true}, {"formula": "ZrPd5", "space_group": "Cmmm", "share_of_atoms": 0.25, "formation_energy_eV_per_atom": -0.617, "structure_is_by_analogy": true}], "energy_above_that_mixture_meV_per_atom": 56}, "structure": {"cell": {"a": 7.911}, "sites": [["Zr", "4a", 0, 0, 0], ["Pd", "4b", 0.5, 0.5, 0.5], ["Pd", "24d", 0, 0.25, 0.25]], "relaxed_in": "r²SCAN", "before_relaxation": {"source": "a calculated one from the Alexandria database", "space_group": "Fm-3m", "cell": {"a": 7.992}, "sites": [["Zr", "4a", 0, 0, 0], ["Pd", "4b", 0.5, 0.5, 0.5], ["Pd", "24d", 0, 0.25, 0.25]]}}, "notes_on_the_results": {"notes": ["Another structure of this formula, one from Alexandria in space group I4/mmm, lies 44 meV per atom below the crystal. That structure has a formation energy of −0.472 eV per atom and 15.5 Å³ per atom, and is listed with 8 atoms in its primitive cell. On its own mesh of k-points, that structure's gap is zero in r²SCAN.", "No lower state came from starting with parallel or opposed spins."]}, "run_times": {"relaxation_and_ground_state": ["The learned potential PET-MAD, first guess at the structure, which DFT may not use (8 atoms): 10 s on 4 vCPUs (AMD EPYC).", "r²SCAN single point, 8 runs (8 atoms): from 8 s (7×7×7 k-mesh, light settings) to 12 s (9×9×9 k-mesh) on 4 vCPUs (Intel Xeon), summing to 81 s.", "r²SCAN single point, 2 runs (16 atoms, spin-polarised, light settings): 7 s (216 k-points) and 9 s (256 k-points) on 16 vCPUs (AMD EPYC).", "r²SCAN relaxation (8 atoms, 7×7×7 k-mesh, 5 steps): 14 s on 4 vCPUs (Intel Xeon).", "r²SCAN single point with band energies (8 atoms, 7×7×7 k-mesh, bands at 72 k-points): 8 s on 4 vCPUs (Intel Xeon).", "Together these used 12 vCPU-minutes."]}}